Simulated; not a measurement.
{"formula": "NiCo2AsO6", "space_group": "R3", "property": "band gap and magnetic moments under pressure", "method": {"name": "r²SCAN+U (U = 2.4 eV on Ni and 2.3 eV on Co), from cells of slightly less and more volume with the shape and atoms relaxed, at 0 K", "program": "dft", "known_error": "In our tests of r²SCAN on nine mostly stiff crystals without moments, the gap's dE/d ln V was on average 1.0 eV from the measured one and its dE/dP 7 meV per GPa, though a soft crystal's error per GPa can be many times that, and those tests say nothing of a magnet's slopes."}, "notes": ["The remaining notes are on the crystal's structure and ground state.", "In our tests on oxides, the gap in r²SCAN with a U missed measured ones by 0.5 eV on average, and was about as often too wide as too narrow.", "r²SCAN+U can choose the wrong magnetic order, or give one to a crystal that really has none."], "caution": "Some of these results are doubtful; see the notes after them.", "structure": {"cell": {"a": 4.903, "c": 13.697}, "sites": [["Ni", "3a", 0, 0, 0], ["Co", "3a", 0, 0, 0.1985], ["Co", "3a", 0, 0, 0.721], ["As", "3a", 0, 0, 0.5173], ["O", "9b", 0.006, 0.375, 0.7815], ["O", "9b", 0.0401, 0.6813, 0.2666]], "relaxed_in": "r²SCAN+U (U = 2.4 eV on Ni and 2.3 eV on Co)", "starting_structure": "a calculated one from the Alexandria database"}, "values": {"gap_slope_with_pressure_meV_per_GPa": 1.4, "gap_slope_with_log_volume_eV": -0.28, "least_direct_gap_slope_with_log_volume_eV": -0.32, "log_moment_slope_with_log_volume": 0.64, "hydrostatic_bulk_modulus_GPa": 204}, "ground_state": {"method": "r²SCAN+U", "program": "dft", "energy_above_hull_meV_per_atom": 41, "band_gap_eV": 2.84, "magnetic_order": "antiferromagnetic"}, "notes_on_the_results": {"notes": ["With 2% less and more volume (steps of 0.02 in ln V), and the shape and atoms relaxed, in the same magnetic order, the pressure changes by +4.28 and −3.86 GPa, which is a bulk modulus of 204 GPa. Each 1% of volume changes a by 0.28% and c by 0.43%.", "The r²SCAN+U gap changes by +5 meV when squeezed and by −6 meV when stretched, so dE/d ln V is −0.28 eV and dE/dP is 1.4 meV per GPa.", "The least direct gap changes by +6 meV when squeezed and by −7 meV when stretched, so its dE/d ln V is −0.32 eV and its dE/dP is 1.6 meV per GPa.", "The integral of the spin density's size, which is 0.53 μB per atom, changes by −1.18% when squeezed and by +1.38% when stretched, so d ln m/d ln V is 0.64.", "A slope of under 1 eV in the volume is within the method's error, so even its sign is unsure."]}, "run_times": {"this_property": ["r²SCAN+U relaxation in a fixed cell, 5 runs (20 atoms, 242 k-points, spin-polarised): from 47 s (2 steps) to 2.0 min (6 steps) on 16 vCPUs (AMD EPYC), summing to 6.3 min.", "r²SCAN+U single point with band energies, 3 runs (20 atoms, 242 k-points, bands at 37 k-points, spin-polarised): 24 to 29 s each on 16 vCPUs (AMD EPYC), summing to 78 s.", "Together these used 2.0 vCPU-hours."]}}